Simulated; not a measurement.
{"formula": "CeIr4B4", "space_group": "P4_2/n", "property": "magnetic ground state among collinear orders", "method": {"name": "r²SCAN", "program": "dft", "known_error": "On compounds of Ce, Yb and the actinides in our tests, it told rightly whether a magnet has a net moment or is an antiferromagnet in 29 of 41, and gave moments to 30 of 43 that have no magnetic order."}, "notes": ["The moments are spins alone, and a site's is that within a sphere whose radius is about 0.4 of its atom's shortest bond.", "A real form can lie above another if it is made at high pressure or temperature. DFT can also misrank two forms, as r²SCAN puts rutile above anatase, and hcp Co above bcc.", "r²SCAN leaves the 4f electron of trivalent Ce at the Fermi level, which can make an insulator a metal. A partly filled 4f shell has several states in r²SCAN, and a calculation can end in one that is up to 0.1 eV per atom above the lowest.", "r²SCAN can give a metal moments that are too large, or that the real one lacks, and can choose the wrong order.", "The moment on Ce is the spin alone, without the orbital moment, which opposes the spin and is usually larger."], "caution": "Some of these results are doubtful; see the notes after them.", "structure": {"origin_choice": 2, "cell": {"a": 7.688, "c": 3.95}, "sites": [["Ce", "2a", 0.25, 0.25, 0.25], ["Ir", "8g", 0.089, 0.6414, 0.1416], ["B", "8g", 0.0291, 0.9081, 0.1427]], "relaxed_in": "r²SCAN", "starting_structure": "a calculated one from the Materials Project"}, "values": {"magnetic_order": "antiferromagnetic", "kind_of_order_is_decided_in_this_method": true, "net_moment_μB_per_formula_unit": 0.0, "site_moments_μB": {"Ce": [0.84, -0.84]}, "list_of_orders_from_another_structure_or_filling": [{"order": "the ground state's order (spins opposed in all of the Ce–Ce pairs at 3.94 Å and half at 5.78 Å)", "energy_meV_per_magnetic_atom": -74}, {"order": "spins opposed in none of the Ce–Ce pairs at 3.94 Å and half at 5.78 Å", "energy_meV_per_magnetic_atom": -72}, {"order": "spins opposed in none of the Ce–Ce pairs at 3.94 Å and all at 5.78 Å", "energy_meV_per_magnetic_atom": -52}, {"order": "parallel spins", "energy_meV_per_magnetic_atom": 0}]}, "ground_state": {"method": "r²SCAN", "program": "dft", "energy_above_hull_meV_per_atom": 9}, "notes_on_the_results": {"notes": ["By their coarse meshes of k-points, the list's energies can be several meV off.", "The crystal lies 9 meV per atom above another structure of this formula, one from our own calculations in space group P-1.", "Spins are opposed in all of the Ce–Ce pairs at 3.95 Å. The spins form (001) layers 2.0 Å apart, two up and two down.", "This is the lowest state found from seven collinear starts. The list's distances and energies, per Ce, are from rougher runs with fewer k-points, on the structure to which parallel spins first relaxed. With the two compared states relaxed and with the full k-points, this state lies 29 meV per Ce below parallel spins. The list leaves out further states, from −43 up.", "Parallel spins gain 48 meV per Ce in another structure, to which an opposed order led, and the comparison allows for that. Much of that gain may come from another filling of the f orbitals, and not from the atoms' moves.", "In its magnetic order, a distortion strains the crystal by up to 0.3% and shifts atoms by up to 0.03 Å, which is averaged out in the structure that is given.", "The list is from before parallel spins gained 48 meV per Ce, so its differences hold much of that gain, and aren't couplings of the spins.", "Its bands and formation energy have no values with spin–orbit coupling, since the further runs for that didn't find the crystal's magnetic state again.", "The sizes of their spin moments in μB with the coupling, and in brackets without it, are: Ce 0.71 (0.83)."]}}